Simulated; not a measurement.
{"material": "amorphous B₂Hf₂O₇ on GaP", "family": "amorphous insulators on silicon, germanium and other cubic channels", "design": {"channel": "GaP", "host": "Hf", "guest": "B", "share": 0.5, "nitrogen": 0}, "what": "one cell of amorphous B₂Hf₂O₇", "formula": "Hf20B20O70", "method": "Quenched from the melt with the learned potential PET-MAD, which also gave the vibrations, and relaxed with its cell in r²SCAN (our DFT code). The gap with vibrations is from one snapshot, so its difference from the gap at rest is noisy. A gap is at Γ. It passes over one filled level for every 20 anions, and up to as many empty ones that are spread over fewer than ten atoms. The optical permittivity is from r²SCAN in VASP.", "check_against_measurements": {"summary": "This method failed its check, against internal photoemission from one group on 12 channels and photoemission from seven groups on silicon. Between channels, a change in the insulator's conduction edge over the channel's valence edge was 0.68 eV off (root mean square), where 0.5 was allowed and predicting no change gives 0.70. A change of insulator was 0.69 eV off for electrons, against 0.64, and 0.87 for holes, against 0.92. Without silica, both were about twice as far off as predicting no change. Against internal photoemission, the conduction edges of insulators other than silica lay 0.5 eV too low on silicon, on average, and 0.5 eV too high on germanium. Barriers for holes were 0.7 eV too high on average, and Al₂O₃'s and HfO₂'s on silicon 0.9 to 2.3 eV too high. Nine of the alloy channels weren't compared, SiGe among them. The channel's gap, which the barrier for electrons subtracts, is unchecked, as are the density, the permittivity and the bonds.", "properties": {}}, "caveats": ["By our own rule, a cell is partly crystallised if its cations' strongest Bragg peak is over half a perfect crystal's. Glassy ones have 0.15 to 0.4 of it, and some lie between.", "The hybrid's gaps of these glasses can miss those of real films by about 2 eV either way. Silica's is 9.9 eV against a measured 8.9 (Afanas'ev and Stesmans, 2000)."], "quench_ps": 14.7, "partly_crystallised": false, "density_g_cm3": 5.459, "optical_permittivity_zz": 2.986, "gap_ev": {"r2scan": 4.991, "hse06": 6.112, "dielectric_dependent_pbe0": 7.679, "dielectric_dependent_pbe0_with_vibrations": 7.083}, "cations": {"B": {"anions_around": 3.1, "median_bond_angstrom": 1.378}, "Hf": {"anions_around": 6.05, "median_bond_angstrom": 2.097}}, "largest_force_left_ev_angstrom": 0.056, "structure_from_learned_potential": {"lattice_angstrom": [[11.479, 0.0, 0.0], [0.0, 11.479, 0.0], [0.0, 0.0, 11.479]], "sites_fractional": [["O", 0.568, 0.3131, 0.2284], ["B", 0.2984, 0.5006, 0.7398], ["O", 0.8023, 0.8815, 0.8663], ["O", 0.0129, 0.8953, 0.8284], ["B", 0.9613, 0.8772, 0.421], ["O", 0.1428, 0.461, 0.2229], ["B", 0.6753, 0.5843, 0.8906], ["O", 0.333, 0.9448, 0.1201], ["O", 0.4052, 0.2479, 0.6686], ["Hf", 0.0324, 0.4781, 0.3591], ["O", 0.5813, 0.767, 0.185], ["Hf", 0.5702, 0.2858, 0.5333], ["O", 0.6676, 0.7234, 0.6258], ["Hf", 0.995, 0.2593, 0.7657], ["O", 0.3573, 0.6471, 0.3045], ["O", 0.1517, 0.8886, 0.0362], ["O", 0.7269, 0.0037, 0.7105], ["Hf", 0.9138, 0.7509, 0.8408], ["B", 0.3325, 0.0595, 0.0935], ["O", 0.2783, 0.47, 0.6194], ["O", 0.7116, 0.0728, 0.9636], ["B", 0.2758, 0.2157, 0.959], ["B", 0.6688, 0.8162, 0.1269], ["O", 0.6839, 0.4051, 0.3911], ["Hf", 0.8142, 0.6746, 0.533], ["O", 0.5395, 0.9504, 0.6855], ["O", 0.5078, 0.7602, 0.7876], ["O", 0.2993, 0.7458, 0.0771], ["B", 0.6627, 0.0096, 0.0526], ["Hf", 0.8789, 0.0366, 0.8225], ["O", 0.8933, 0.7251, 0.6763], ["O", 0.6486, 0.3214, 0.7276], ["Hf", 0.5265, 0.6891, 0.325], ["O", 0.458, 0.0461, 0.3924], ["O", 0.4663, 0.6425, 0.4948], ["Hf", 0.6553, 0.2179, 0.8769], ["O", 0.648, 0.8919, 0.0358], ["Hf", 0.9329, 0.7306, 0.1969], ["O", 0.2745, 0.0966, 0.9895], ["Hf", 0.5496, 0.4425, 0.1007], ["O", 0.6049, 0.1289, 0.5941], ["B", 0.6736, 0.3065, 0.3051], ["Hf", 0.2681, 0.6027, 0.1611], ["O", 0.6012, 0.535, 0.2516], ["O", 0.1393, 0.2329, 0.6681], ["O", 0.2048, 0.837, 0.3756], ["O", 0.0385, 0.6122, 0.8594], ["Hf", 0.2747, 0.278, 0.5459], ["Hf", 0.0905, 0.3882, 0.0602], ["O", 0.3893, 0.4959, 0.1017], ["O", 0.1565, 0.4078, 0.4761], ["O", 0.2206, 0.2891, 0.0308], ["O", 0.7712, 0.2984, 0.2266], ["B", 0.6261, 0.4343, 0.7117], ["O", 0.3556, 0.9187, 0.5311], ["O", 0.2108, 0.504, 0.8161], ["O", 0.6419, 0.5516, 0.996], ["O", 0.4599, 0.8402, 0.3829], ["O", 0.687, 0.6161, 0.411], ["O", 0.0399, 0.1171, 0.8844], ["O", 0.9243, 0.5286, 0.523], ["O", 0.6289, 0.0577, 0.156], ["O", 0.5921, 0.3202, 0.9885], ["B", 0.1236, 0.8054, 0.3029], ["O", 0.9465, 0.338, 0.332], ["O", 0.2066, 0.1415, 0.4746], ["B", 0.2623, 0.8578, 0.0716], ["Hf", 0.4994, 0.6272, 0.6657], ["B", 0.6643, 0.5143, 0.3519], ["O", 0.3338, 0.7264, 0.6508], ["O", 0.6381, 0.5291, 0.7851], ["O", 0.95, 0.321, 0.127], ["O", 0.0115, 0.9475, 0.4952], ["O", 0.8332, 0.2093, 0.8367], ["O", 0.2091, 0.9836, 0.7036], ["B", 0.0522, 0.628, 0.977], ["Hf", 0.1071, 0.0622, 0.5891], ["B", 0.426, 0.9436, 0.4358], ["Hf", 0.5241, 0.1389, 0.262], ["O", 0.4087, 0.5205, 0.7682], ["O", 0.9188, 0.5889, 0.2834], ["O", 0.3877, 0.1413, 0.1552], ["O", 0.1284, 0.5641, 0.0368], ["O", 0.1195, 0.7129, 0.2287], ["O", 0.3144, 0.8957, 0.8726], ["O", 0.8682, 0.804, 0.4354], ["O", 0.6465, 0.2101, 0.3831], ["O", 0.5811, 0.4634, 0.6046], ["B", 0.0888, 0.4996, 0.8036], ["B", 0.6221, 0.0365, 0.659], ["B", 0.2013, 0.5053, 0.5328], ["Hf", 0.1593, 0.977, 0.8861], ["O", 0.955, 0.099, 0.6751], ["O", 0.1841, 0.6106, 0.4844], ["O", 0.9053, 0.3642, 0.6538], ["O", 0.0508, 0.5053, 0.685], ["O", 0.7825, 0.7951, 0.1595], ["O", 0.3201, 0.249, 0.8553], ["B", 0.8866, 0.3161, 0.2298], ["B", 0.4111, 0.2137, 0.7829], ["O", 0.7431, 0.6799, 0.8671], ["O", 0.9698, 0.7017, 0.0229], ["B", 0.9573, 0.4635, 0.6233], ["Hf", 0.6632, 0.8319, 0.7638], ["Hf", 0.3154, 0.7402, 0.473], ["Hf", 0.3728, 0.8838, 0.7169], ["O", 0.5018, 0.1519, 0.8262], ["O", 0.0098, 0.8613, 0.3046], ["O", 0.4225, 0.3, 0.4534], ["O", 0.0421, 0.4, 0.8774]]}, "structure_after_r2scan": {"lattice_angstrom": [[11.183, 0.112, 0.34], [0.112, 11.834, -0.029], [0.34, -0.029, 11.289]], "sites_fractional": [["O", 0.5681, 0.3147, 0.2273], ["B", 0.2994, 0.5019, 0.7436], ["O", 0.7878, 0.8733, 0.8676], ["O", 0.0068, 0.8981, 0.8347], ["B", 0.9574, 0.8953, 0.4172], ["O", 0.1499, 0.4764, 0.2239], ["B", 0.6871, 0.572, 0.8775], ["O", 0.3138, 0.9416, 0.1337], ["O", 0.4041, 0.2408, 0.6615], ["Hf", 0.0404, 0.4892, 0.3687], ["O", 0.5947, 0.7392, 0.1608], ["Hf", 0.5729, 0.278, 0.534], ["O", 0.668, 0.7085, 0.6004], ["Hf", 0.9893, 0.2538, 0.7778], ["O", 0.3575, 0.6563, 0.2977], ["O", 0.1481, 0.8831, 0.0273], ["O", 0.7428, 0.9946, 0.7005], ["Hf", 0.9124, 0.7539, 0.8371], ["B", 0.3092, 0.0554, 0.1177], ["O", 0.2837, 0.4678, 0.623], ["O", 0.7056, 0.0704, 0.9595], ["B", 0.2703, 0.2035, 0.9666], ["B", 0.6707, 0.8233, 0.133], ["O", 0.6801, 0.3989, 0.3904], ["Hf", 0.8252, 0.6731, 0.5102], ["O", 0.5561, 0.945, 0.6612], ["O", 0.5172, 0.7633, 0.7731], ["O", 0.3085, 0.7525, 0.0618], ["B", 0.6508, 0.0212, 0.0602], ["Hf", 0.8687, 0.0316, 0.8325], ["O", 0.8753, 0.7466, 0.6675], ["O", 0.6402, 0.3219, 0.7298], ["Hf", 0.5336, 0.6805, 0.3124], ["O", 0.4803, 0.0322, 0.3987], ["O", 0.4642, 0.632, 0.4866], ["Hf", 0.6407, 0.2132, 0.8728], ["O", 0.6392, 0.9069, 0.0597], ["Hf", 0.9333, 0.752, 0.2159], ["O", 0.2567, 0.0946, 0.0122], ["Hf", 0.5532, 0.4365, 0.0954], ["O", 0.6262, 0.1306, 0.597], ["B", 0.6743, 0.3038, 0.3001], ["Hf", 0.2723, 0.6175, 0.1526], ["O", 0.6054, 0.5244, 0.2473], ["O", 0.1392, 0.2266, 0.668], ["O", 0.1998, 0.8365, 0.3914], ["O", 0.0198, 0.6059, 0.87], ["Hf", 0.2696, 0.2712, 0.5412], ["Hf", 0.1093, 0.4003, 0.0586], ["O", 0.3943, 0.5048, 0.0954], ["O", 0.1622, 0.4077, 0.4791], ["O", 0.2402, 0.294, 0.0344], ["O", 0.7789, 0.3001, 0.2193], ["B", 0.621, 0.4314, 0.7064], ["O", 0.3627, 0.9092, 0.5287], ["O", 0.2063, 0.5055, 0.8238], ["O", 0.6653, 0.5212, 0.9817], ["O", 0.4796, 0.8309, 0.378], ["O", 0.6968, 0.6051, 0.3999], ["O", 0.0317, 0.1147, 0.8948], ["O", 0.9225, 0.5263, 0.5369], ["O", 0.6057, 0.0836, 0.1528], ["O", 0.5587, 0.3069, 0.9868], ["B", 0.1292, 0.8196, 0.3053], ["O", 0.9404, 0.3662, 0.3311], ["O", 0.2111, 0.1387, 0.4677], ["B", 0.2594, 0.8586, 0.0674], ["Hf", 0.5018, 0.6252, 0.6575], ["B", 0.6664, 0.505, 0.3485], ["O", 0.3347, 0.7268, 0.654], ["O", 0.6449, 0.5283, 0.7694], ["O", 0.969, 0.33, 0.1265], ["O", 0.998, 0.9604, 0.4981], ["O", 0.8236, 0.2064, 0.8403], ["O", 0.2042, 0.9756, 0.699], ["B", 0.0388, 0.6324, 0.9863], ["Hf", 0.1069, 0.0596, 0.5882], ["B", 0.4436, 0.9316, 0.434], ["Hf", 0.5008, 0.1548, 0.2797], ["O", 0.4093, 0.5264, 0.7721], ["O", 0.931, 0.6215, 0.3255], ["O", 0.3548, 0.1311, 0.1896], ["O", 0.1244, 0.5762, 0.041], ["O", 0.1261, 0.731, 0.2283], ["O", 0.3282, 0.9225, 0.8693], ["O", 0.8672, 0.8179, 0.4227], ["O", 0.6519, 0.2084, 0.3778], ["O", 0.5719, 0.4534, 0.6002], ["B", 0.0817, 0.497, 0.8116], ["B", 0.6395, 0.0318, 0.6483], ["B", 0.2069, 0.5017, 0.5381], ["Hf", 0.1572, 0.9825, 0.8857], ["O", 0.9554, 0.1012, 0.6848], ["O", 0.1865, 0.6041, 0.4898], ["O", 0.9066, 0.3645, 0.6677], ["O", 0.049, 0.5063, 0.6922], ["O", 0.7818, 0.8202, 0.181], ["O", 0.299, 0.2144, 0.8479], ["B", 0.8933, 0.3293, 0.2278], ["B", 0.4018, 0.197, 0.7749], ["O", 0.7464, 0.6706, 0.8591], ["O", 0.9597, 0.7107, 0.0361], ["B", 0.9552, 0.4623, 0.6358], ["Hf", 0.6801, 0.823, 0.7359], ["Hf", 0.3159, 0.7363, 0.4749], ["Hf", 0.3851, 0.8823, 0.712], ["O", 0.4961, 0.1395, 0.8163], ["O", 0.0194, 0.8867, 0.2994], ["O", 0.4278, 0.273, 0.4382], ["O", 0.0402, 0.3984, 0.8837]]}, "run_times": ["r²SCAN and HSE06 on the channel's crystal in our DFT code (8 atoms): 15 s on 16 vCPUs (AMD EPYC).", "melt, quench and vibrations of the glass with PET-MAD, 6 runs (110 atoms): 899 to 1,088 s each on 4 vCPUs (Intel Xeon).", "r²SCAN relaxation of the glass in our DFT code, 6 runs (110 atoms): 247 to 1,365 s each on 16 vCPUs (AMD EPYC, Intel Xeon).", "levels of the glass in our DFT code, once with HSE06 and twice with dielectric-dependent PBE0, 6 runs (110 atoms): 320 to 625 s each on 16 vCPUs (AMD EPYC, Intel Xeon).", "melt and quench of the insulator on the channel with PET-MAD, 10 runs (232 atoms): 1,276 to 3,307 s each on 16 vCPUs (AMD EPYC).", "r²SCAN relaxation of the stack in our DFT code, 10 runs (232 atoms): 201 to 681 s each on 16 vCPUs (AMD EPYC, Intel Xeon)."]}